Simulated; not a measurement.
{"formula": "CeCuOS", "space_group": "P4/nmm", "property": "refractive index and optical absorption", "method": {"name": "r²SCAN by independent particles, moved to HSE06's gap, without excitons, local fields, phonons or spin–orbit coupling", "program": "dft", "known_error": "We have no test on magnets, and in our tests on 54 other crystals with direct gaps over 1.2 eV, it missed the refractive index measured below the gap by 3% on average."}, "notes": ["Spin–orbit coupling, which is left out, splits a partly filled f shell, and may change the gap and this spectrum markedly.", "The onsets share the error of HSE06's gap. We have no test on such magnets, and in our tests on 44 magnetic insulators of 3d metals HSE06 missed the measured gap by 0.7 eV on average.", "Coordinates of k are in the reciprocal axes of the conventional cell.", "The remaining notes are on the crystal's structure and ground state.", "r²SCAN leaves the 4f electron of trivalent Ce at the Fermi level, which can make an insulator a metal. A partly filled 4f shell has several states in r²SCAN, and a calculation can end in one that is up to 0.1 eV per atom above the lowest. r²SCAN binds monovalent Cu in oxides too weakly against divalent Cu and the metal, by about 0.1 eV for each Cu atom in our test against measurement. So it makes Cu₂O unstable against CuO and Cu, though the real one is stable.", "Beside the open 4f shell of trivalent Ce, Eu or Yb, the gap in r²SCAN usually opens at the 4f levels, and was 4 to 8 times too narrow in our tests on five oxides.", "r²SCAN can choose the wrong magnetic order, or give one to a crystal that really has none."], "caution": "Some of these results are doubtful; see the notes after them.", "values": {"refractive_index_at_long_wavelengths": 2.41, "electronic_permittivity": 5.8, "refractive_index_at_589_nm": 2.54, "refractive_index_at_589_nm_by_polarisation": {"across c": 2.58, "along c": 2.46}, "birefringence_at_long_wavelengths": 0.103, "birefringence_at_589_nm": 0.15, "abbe_number": null, "onset_of_direct_absorption_at_1_per_μm_eV": 2.54, "onset_above_band_gap_eV": 0.01, "onset_of_direct_absorption_at_10_per_μm_eV": 3.17, "direct_absorption_at_589_nm_per_μm": 0, "efficiency_of_an_ideal_solar_cell_0.5_μm_thick_by_direct_absorption_percent": 11.6}, "structure": {"origin_choice": 2, "cell": {"a": 3.939, "c": 8.476}, "sites": [["Ce", "2c", 0.25, 0.25, 0.3522], ["Cu", "2a", 0.75, 0.25, 0], ["O", "2b", 0.75, 0.25, 0.5], ["S", "2c", 0.25, 0.25, 0.8381]], "relaxed_in": "r²SCAN", "starting_structure": "a calculated one from the Materials Project"}, "ground_state": {"method": "r²SCAN", "program": "dft", "energy_above_hull_meV_per_atom": 47, "magnetic_order": "ferromagnetic", "kind_of_order_is_decided_in_this_method": false}, "notes_on_the_results": {"notes": ["Every transition is moved up by 2.32 eV, which makes the least direct gap 2.54 eV, as in HSE06. That is also its band gap, to within 0.02 eV.", "The transition across r²SCAN's least direct gap, at a point near k = (0.02, 0.02, 0.23), is forbidden or nearly so: its Kane energy 2|p|²/m is under 0.01 eV. The first transition at that point whose mean Kane energy is 1 eV or more lies 2.11 eV higher.", "Some polarisation reaches 1 per μm at 2.54 eV, and at 2.67 eV all of them do, a spread of 0.13 eV. By axis, it is first reached at 2.54 eV across c and 2.67 eV along c.", "Up to 10 eV, the mean ε₂, smoothed, has 5 peaks, of which the lowest in energy and the most prominent are 1.0 at 2.7 eV, 1.7 at 3.2 eV, 6.4 at 5.7 eV and 8.7 at 9.3 eV.", "The mean index rises by 0.3307 from 656 to 486 nm, for an Abbe number of 4.7, which doesn't count, since the crystal absorbs at or near those wavelengths.", "Sunlight (AM1.5G) offers 5.8 mA/cm² above the band gap of 2.54 eV, of which a film 500 nm thick on a mirror, with no reflection at its front, absorbs 5.6. With only the radiative loss of a perfect absorber with that gap, a film's efficiency would be 11.6%. That is as uncertain as the absorption near the edge.", "The shift exceeds the gap that it corrects, so the strength of the absorption near the edge is uncertain. Where that absorption is strong, the index is uncertain too, even at long wavelengths. In a magnet one shift for all transitions is crude, and those within an ion's own shell, which colour many such crystals, are missing. Its magnetic order, with its orbitals, has less symmetry than the given structure, and so adds to any difference between polarisations. Domains, or warmth, would average that part out. r²SCAN misplaces the f levels of Ce, so the transitions from or to them are unreliable.", "The order of its spins splits polarisations that the given structure makes alike, so the spread of the onsets is unsure, and the birefringence may owe something to that order.", "The remaining notes are on the crystal's structure and ground state.", "The magnetic order is undecided, since an order that lay near or below parallel spins in rougher runs has no final run on this structure.", "A distortion to a lower symmetry shifts atoms by up to 0.02 Å, which is averaged out in the structure that is given."]}, "run_times": {"this_property": ["HSE06 single point with band energies (8 atoms, 60 k-points, bands at 9 k-points, spin-polarised): 15 min on 16 vCPUs (AMD EPYC).", "r²SCAN single point with independent-particle optics, 2 runs (8 atoms, 294 k-points, spin-polarised): 2.5 min (1 k-point for the optics, 35 empty bands) and 5.0 min (52 empty bands) on 16 vCPUs (AMD EPYC).", "Together these used 6.1 vCPU-hours."]}}